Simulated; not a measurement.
{"formula": "Mg2AlVO6", "space_group": "R3", "property": "refractive index and optical absorption", "method": {"name": "r²SCAN by independent particles, moved to HSE06's gap, without excitons, local fields, phonons or spin–orbit coupling", "program": "dft", "known_error": "In our tests on 54 crystals with direct gaps over 1.2 eV, it missed the refractive index measured below the gap by 3% on average, while Abbe numbers were about a quarter too high, and absorption near the edge was often only half the measured."}, "notes": ["The onsets share the error of HSE06's gap. In our tests on 25 oxides of early transition metals to which it gave 2 to 4 eV, HSE06 missed the measured gap, mostly an edge of absorption, by 0.4 eV on average, and was usually too wide.", "Coordinates of k are in the reciprocal axes of the conventional cell.", "The remaining notes are on the crystal's structure and ground state.", "In our tests on thirteen oxides of pentavalent V, the gap in r²SCAN was from 13% narrower than the measured one to 30% wider, and more often wider."], "structure": {"cell": {"a": 4.979, "c": 13.22}, "sites": [["Mg", "3a", 0, 0, 0], ["Mg", "3a", 0, 0, 0.4904], ["Al", "3a", 0, 0, 0.7127], ["V", "3a", 0, 0, 0.2098], ["O", "9b", 0.0509, 0.7027, 0.7738], ["O", "9b", 0.0534, 0.3372, 0.2735]], "relaxed_in": "r²SCAN", "starting_structure": "a calculated one from the Alexandria database"}, "values": {"refractive_index_at_long_wavelengths": 2.19, "electronic_permittivity": 4.78, "refractive_index_at_589_nm": 2.31, "refractive_index_at_589_nm_by_polarisation": {"across c": 2.32, "along c": 2.27}, "birefringence_at_long_wavelengths": 0.042, "birefringence_at_589_nm": 0.05, "abbe_number": 12, "onset_of_direct_absorption_at_1_per_μm_eV": 3.56, "onset_above_band_gap_eV": 0.09, "onset_of_direct_absorption_at_10_per_μm_eV": 3.69, "direct_absorption_at_589_nm_per_μm": 0, "efficiency_of_an_ideal_solar_cell_0.5_μm_thick_by_direct_absorption_percent": 1.0}, "ground_state": {"method": "r²SCAN", "program": "dft", "energy_above_hull_meV_per_atom": 113, "magnetic_order": "none"}, "notes_on_the_results": {"notes": ["Every transition is moved up by 1.15 eV, which makes the least direct gap 3.55 eV, as in HSE06. The band gap in HSE06 is 3.47 eV, and without phonons nothing is absorbed between the two.", "The transition across r²SCAN's least direct gap, at a point near k = (0, 0, 0.8), is weak: its Kane energy 2|p|²/m is 0.22 eV, as a mean over polarisations (0.33 across c and 0.00 along c). No transition at that point up to 3.0 eV higher has a mean Kane energy of 1 eV.", "Some polarisation reaches 1 per μm at 3.55 eV, and at 3.67 eV all of them do, a spread of 0.12 eV. By axis, it is first reached at 3.55 eV across c and 3.67 eV along c.", "Up to 11 eV, the mean ε₂, smoothed by 0.1 eV, has peaks of 8.1 at 4.4 eV and 5.8 at 7.0 eV."]}, "run_times": {"this_property": ["HSE06 single point with band energies (10 atoms, 100 k-points, bands at 6 k-points): 16 s on 16 vCPUs (AMD EPYC).", "r²SCAN single point with independent-particle optics (10 atoms, 6×6×6 k-mesh, 66 bands, k·p interpolation between the k-points): 33 s on 4 vCPUs (AMD EPYC).", "r²SCAN single point with independent-particle optics (10 atoms, 6×6×6 k-mesh, 1 k-point for the optics, 19 empty bands): 14 s on 4 vCPUs (AMD EPYC).", "Together these used 7.4 vCPU-minutes."]}}